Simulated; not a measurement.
{"formula": "Rb2TbNpO6", "space_group": "Fm-3m", "property": "effective masses", "method": {"name": "r²SCAN without spin–orbit coupling or phonons, as the bare bands' conductivity masses, averaged over each edge's carriers at 300 K", "program": "Our DFT code and BoltzTraP2 26.3.1"}, "notes": ["The distance to the next band is the least at one k-point, among the states within 0.1 eV of the edge.", "Real 4f levels, which are left out, can lie within the gap, and then take the place of a band edge.", "Values are capped at 50 mₑ. A heavier mass is only rough, and the interpolation's noise can make it far too light.", "In reality an actinide's 5f bands are much changed by spin–orbit coupling and by correlation, which are left out, so the figures for any edge that is made of them are only a rough guide.", "Coordinates of k are in the reciprocal axes of the conventional cell.", "The remaining notes are on the crystal's structure and ground state.", "Tb is calculated as trivalent, with its 4f electrons held in the core, so their moment and levels are left out. Its PAW file is pslibrary's, regenerated with an added f projector that was set by agreement with VASP.", "With spin–orbit coupling a gap in r²SCAN is usually too narrow, so it needn't be nearer the real one than the gap without.", "The ground state's values with spin–orbit coupling are our DFT code's without it, plus the changes that VASP finds in r²SCAN, since our DFT code can't add it with our PAW files that hold 4f electrons in the core."], "caution": "Some of these results are doubtful; see the notes after them.", "values": {"electron_mass_mₑ": "over 50", "electron_density_of_states_mass_mₑ": 49, "effective_density_of_conduction_states_at_300_K_per_cm3": 8.5e+21, "conduction_bottom_at": "Γ", "distance_to_the_next_conduction_band_eV": 0.78, "hole_mass_mₑ": 2.6, "hole_density_of_states_mass_mₑ": 24, "effective_density_of_valence_states_at_300_K_per_cm3": 2.9e+21, "valence_top_at": "near k = (1, 0.44, 0)", "distance_to_the_next_valence_band_eV": 0.0}, "structure": {"cell": {"a": 8.619}, "sites": [["Rb", "8c", 0.25, 0.25, 0.25], ["Tb", "4a", 0, 0, 0], ["Np", "4b", 0.5, 0.5, 0.5], ["O", "24e", 0.2653, 0, 0]], "relaxed_in": "r²SCAN", "starting_structure": "a calculated one from the Alexandria database"}, "ground_state": {"method": "r²SCAN", "program": "our DFT code", "energy_above_hull_meV_per_atom": 22, "magnetic_order_without_4f_moments": "none"}, "notes_on_the_results": {"notes": ["Electrons, whose edge lies at Γ: 1700 mₑ in all directions. Their density-of-states mass, with all bands and valleys, is 48.6 mₑ. At the edge's own wavevector, the next band lies 1.05 eV higher. Among the states within 0.1 eV of the edge, that vertical distance falls to about 0.78 eV.", "HSE06 puts the valence top near k = (0.75, 0.34, 0), so the holes' masses may differ from these.", "The gap of these bands, 1.38 eV, is well under HSE06's with spin–orbit coupling, 2.71, so their edges may be other states than the real ones, or have other shapes.", "The remaining notes are on the crystal's structure and ground state.", "Tb's filled 4f level can really lie above the anions' bands, and narrow the gap greatly. Tb is really tetravalent in oxides such as Na₂TbO₃, but is held trivalent here. By this crystal's formula, its anions need more than three electrons from each Tb, so it may really hold Tb⁴⁺, with another gap, a smaller volume and a lower energy.", "The ground state's band edges weren't searched for again with spin–orbit coupling, so its gap with that may be too wide."], "on_the_method": {"known_error": "We have no test on bands as narrow as its electrons', whose masses depend strongly on the functional, and whose real carriers often hop as small polarons."}}, "run_times": {"this_property": ["Our DFT code, r²SCAN single point with band energies, 4 runs (10 atoms, 4×4×4 k-mesh): from 3 s (bands at 1 k-point) to 19 s (bands at 120 k-points) on 4 vCPUs (Intel Xeon), summing to 43 s.", "Our DFT code, r²SCAN single point with band energies, 3 runs (10 atoms, 4×4×4 k-mesh): from 10 s (bands at 320 k-points) to 11 s (bands at 249 k-points) on 16 vCPUs (Intel Xeon), summing to 31 s.", "BoltzTraP2, band interpolation and Boltzmann transport (10 atoms, 7 bands, 426 irreducible k-points): 23 s on 4 vCPUs (AMD EPYC).", "Together these used 13 vCPU-minutes."]}}